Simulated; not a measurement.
{"formula": "Sr4BiAsO", "space_group": "I4mm", "property": "surface energy and band edges", "of": {"face": "(1 0 3)", "terminations": ["half a plane of Sr, with Sr at 0.20 Å and BiO at 1.56 Å beneath it as cut", "half a plane of Sr, with Sr at 0.09 Å and As at 1.51 Å beneath it as cut"]}, "method": {"name": "r²SCAN+rVV10 on a slab", "program": "dft"}, "notes": ["The cut leaves half of one plane on each side, and a face that ends in a whole plane can have very different values.", "The slab's two sides differ, so its energy and stress are their means, and any pair of numbers is in the order of the terminations.", "The slab is bare and stoichiometric. A learned potential (PET-OMat) chose its cut.", "The values leave out spin–orbit coupling.", "The remaining notes are on the crystal's structure and ground state.", "Without spin–orbit coupling, the gap in r²SCAN+rVV10 of a compound of Pb, Bi or Po can be far wider than the real one, as it is in PbTe and Bi₂Te₃.", "With spin–orbit coupling a gap in r²SCAN+rVV10 is usually too narrow, so it needn't be nearer the real one than the gap without."], "caution": "Some of these results are doubtful; see the notes after them.", "values": {"mean_surface_energy_J_per_m2": null, "ionisation_energy_eV": null, "electron_affinity_eV": null}, "structure": {"cell": {"a": 4.888, "c": 17.271}, "sites": [["Sr", "2a", 0, 0, 0], ["Sr", "2a", 0, 0, 0.3514], ["Sr", "4b", 0, 0.5, 0.1586], ["Bi", "2a", 0, 0, 0.8036], ["As", "2a", 0, 0, 0.5315], ["O", "2a", 0, 0, 0.143]], "relaxed_in": "r²SCAN+rVV10", "starting_structure": "a calculated one, made by putting other elements into a structure from the Materials Project or the Crystallography Open Database and relaxing it with the learned potential PET-OMat", "slab": {"atoms": 84, "thickness_A": 22.4, "surface_cell": {"a": 9.78, "b": 11.59, "gamma": 102.2}}}, "ground_state": {"method": "r²SCAN+rVV10", "program": "dft", "energy_above_hull_meV_per_atom": 0, "magnetic_order": "none"}, "notes_on_the_results": {"notes": ["Those differ slightly, which adds to the error of any difference between the runs, and can by itself fail a check.", "As cut, the slab has an electric field inside, from a polar cut or from charge that passes between its sides, and it wasn't relaxed. Another termination of this face needn't have one. Such a field tilts a slab's levels, and makes its energy depend on its thickness. So its figures are unreliable, and none is given as a value.", "The cut breaks 9.9 Sr–Bi (3.39 to 3.55 Å), 5.4 Sr–As (3.28 to 3.50 Å) and 2.7 Sr–O (2.46 to 2.47 Å) bonds per nm², for the two new faces together."], "on_the_method": {"known_error": "None applies, since it gives no value."}}, "run_times": {"this_property": ["The learned potential PET-OMat, first guess at the structure, which DFT may not use (7 atoms): 7 s on 4 vCPUs (AMD EPYC).", "The learned potential PET-OMat, screening and relaxations of candidate slabs, 4 runs (at most 128 atoms): from 39 s (1 face) to 3.3 min (13 faces) on 16 vCPUs, summing to 5.5 min.", "r²SCAN+rVV10 single point (21 atoms, 25 k-points, cell with vacuum): 86 s on 4 vCPUs (AMD EPYC).", "r²SCAN+rVV10 single point (21 atoms, 144 k-points, cell with vacuum): 89 s on 16 vCPUs (AMD EPYC).", "r²SCAN+rVV10 single point, 8 runs: from 8 s (7 atoms, 63 k-points) to 37 s (21 atoms, 8 k-points, cell with vacuum) on 4 vCPUs (AMD EPYC), summing to 2.9 min.", "r²SCAN+rVV10 single point, 14 runs: from 20 s (28 atoms, 9 k-points, cell with vacuum) to 8.0 min (84 atoms, 30 k-points, cell with vacuum) on 16 vCPUs (AMD EPYC), summing to 21 min.", "r²SCAN+rVV10 relaxation in a fixed cell, 4 runs (cell with vacuum): from 23 s (28 atoms, 6 k-points, 5 steps) to 79 s (35 atoms, 15 k-points, 6 steps) on 16 vCPUs (AMD EPYC), summing to 2.8 min.", "r²SCAN+rVV10 single point with band energies, 2 runs (cell with vacuum): 56 s (42 atoms, 9 k-points, bands at 17 k-points) and 2.1 min (35 atoms, 36 k-points, bands at 18 k-points) on 16 vCPUs.", "r²SCAN+rVV10 single point with band energies, 2 runs (7 atoms, bands at 1 k-point): 13 s (75 k-points) and 14 s (64 k-points) on 4 vCPUs (Intel Xeon).", "HSE06 single point, 3 runs: from 13 s (7 atoms, 64 k-points) to 55 s (21 atoms, 8 k-points, cell with vacuum) on 16 vCPUs (AMD EPYC), summing to 1.9 min.", "Together these used 9.8 vCPU-hours.", "These runs were for 5 cuts of its faces together."]}}